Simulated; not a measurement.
{"formula": "Ca12Al14O33", "space_group": "I-4", "property": "the electronic and static permittivities, Born charges and optical vibrations at Γ", "method": {"name": "the dielectric response, starting from the crystal as relaxed in r²SCAN0", "program": "our DFT code", "run_in": "r²SCAN0", "as_run": ["Our DFT code calculated the response to a field and the vibrations at Γ by perturbation theory in r²SCAN0, for the relaxed crystal. The force constants come from a coarser k-mesh than usual, and are corrected by the change that r²SCAN shows between the two."], "by_quantity": ["birefringence: r²SCAN0, of the electrons alone, at long wavelengths; in size", "refractive index: r²SCAN0, of the electrons alone, at long wavelengths"], "in_general": "Perturbation theory gives the electronic permittivity and, except in most magnets, the Born charges. Where it can't take the ground state's functional, another stands in. Harmonic vibrations give the ions' part. Against measurements, r²SCAN's electronic permittivity was typically 5% off (HSE06's 2%), at worst 31% high or 66% low, and the top frequency 3%. Across 120 crystals, r²SCAN's static permittivity was typically 4% off below 20, and 21% above. Our DFT code gives the electrons' response and force constants. A repeat uses VASP. Our own scripts take slopes where runs give only forces or Berry phases, impose symmetry and sum rules, find the modes, and apply Gonze and Lee's formulas.", "caveats": ["The real crystal has an extra oxide ion in a sixth of its cages, at random. This is an ordered model of it."]}, "notes": ["Our DFT code calculated the response to a field and the vibrations at Γ by perturbation theory in r²SCAN0, for the relaxed crystal. The force constants come from a coarser k-mesh than usual, and are corrected by the change that r²SCAN shows between the two."], "caution": "Some of these results are doubtful; see the notes after them.", "values": {"electronic_permittivity": 2.51, "static_permittivity": null, "refractive_index": 1.583, "birefringence": 0.005, "lowest_optical_vibration_at_Γ_in_cm⁻¹": 33, "highest_vibration_at_Γ_without_the_longitudinal_shift_in_cm⁻¹": 956, "highest_vibration_at_Γ_with_the_longitudinal_shift_in_cm⁻¹": 959}, "structure": {"cell": {"a": 11.947, "c": 11.85}, "sites": [["Ca", "4e", 0, 0, 0.321], ["Ca", "4f", 0, 0.5, 0.5145], ["Ca", "8g", 0.1112, 0.2468, 0.1226], ["Ca", "8g", 0.1353, 0.7544, 0.6232], ["Al", "2a", 0, 0, 0], ["Al", "2c", 0, 0.5, 0.25], ["Al", "8g", 0.0164, 0.7691, 0.8566], ["Al", "8g", 0.0182, 0.7304, 0.3925], ["Al", "8g", 0.126, 0.2504, 0.6255], ["O", "2b", 0, 0, 0.5], ["O", "8g", 0.0355, 0.1925, 0.7233], ["O", "8g", 0.0374, 0.3077, 0.5247], ["O", "8g", 0.0577, 0.5973, 0.3409], ["O", "8g", 0.0587, 0.8932, 0.9205], ["O", "8g", 0.0675, 0.3178, 0.9363], ["O", "8g", 0.0688, 0.194, 0.3069], ["O", "8g", 0.1472, 0.7113, 0.8165], ["O", "8g", 0.1534, 0.7797, 0.4269]], "relaxed_in": "r²SCAN0", "starting_structure": "a calculated one from the Alexandria database"}, "notes_on_the_results": {"notes": ["Electronic permittivity ε∞, with the ions held: 2.50 in the plane of a and b and 2.52 along c, with a mean of 2.51. Well below the gap and above the vibrations, the mean gives a refractive index of 1.583, and the birefringence is 0.005, with the higher index for a field along c.", "Born charges in e, as means over directions, with their range over an element's sites: Ca +2.17 to +2.25, Al +2.44 to +2.55, O −2.17 to −1.82.", "The static permittivity is too unsure to count as a result. It rests on a polar vibration so soft, at 33 cm⁻¹, that a small error in the forces would change it by more than a fifth. As calculated, the static permittivity would be 23.1 in the plane of a and b and 6.41 along c, with a mean of 17.6. The polar vibrations' mean frequency, weighted by what each adds and taken over inverse squares, is only roughly 39 cm⁻¹.", "Optical vibrations at Γ, without the longitudinal shift, run from 33 to 956 cm⁻¹, and number 174. The lowest one's kinetic energy is 75% O and 20% Ca, and the highest one's 74% O and 26% Al. With the field that a long polar wave brings, the highest frequency in any direction is 959 cm⁻¹."], "on_the_method": {"caveats": ["The static permittivity is too unsure to count as a result. It rests on a polar vibration so soft, at 33 cm⁻¹, that a small error in the forces would change it by more than a fifth."]}}, "run_times": {"this_calculation": ["Our DFT code, r²SCAN0 DFPT Γ-point phonons with their ground state (59 atoms, 4 k-points): 1.9 h on 32 vCPUs (AMD EPYC).", "Our DFT code, r²SCAN DFPT Γ-point phonons with their ground state, 2 runs (59 atoms): 93 s (4 k-points) and 5.3 min (3×3×3 k-mesh) on 16 vCPUs (AMD EPYC).", "Our DFT code, r²SCAN0 single point (59 atoms, 2×2×2 k-mesh): 39 s on 16 vCPUs (AMD EPYC).", "Our DFT code, r²SCAN0 DFPT permittivity and Born charges with their ground state (59 atoms, 2×2×2 k-mesh): 41 min on 32 vCPUs (Intel Xeon).", "Together these used 84 vCPU-hours."]}}